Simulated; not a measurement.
{"material": "amorphous Si₆₅Sr₃₅ oxynitride with 36% N", "family": "silicate glasses and oxynitrides", "design": {"base": "Si", "second": "Sr", "second_percent": 35, "third": null, "third_percent": 0, "fourth": null, "fourth_percent": 0, "nitrogen": 36}, "nominal_atomic_percent": {"N": 20.99, "O": 37.31, "Si": 27.1, "Sr": 14.59}, "method": "One cell of this glass, which learned potentials quenched from the melt and DFT then relaxed. One cell's values scatter about the glass's. Springs kept the hot anions from pairing. So fast a quench leaves more disorder than a real glass has, and the composition may really crystallise or unmix. VASP then calculated the cells in r²SCAN+rVV10 at one k-point, without spin. A cell counts as relaxed if no force is over 0.15 eV/Å. A learned potential proposes how the ions follow a strain or a field, and directions in which it slides are pinned. That can leave one cell's modulus a fifth too high. The moduli are Voigt's averages, an upper bound. Neighbours are counted within 1.32 times the cation's usual distance to its three nearest anions, and their means are over the cations. The mean bond length averages each kind of bond's median. The formation energy is from the elements' crystals and molecules, whose runs had their own cutoff and k-meshes, with no correction. The electrons' responses are plain r²SCAN's. The spectrum is of independent electrons on a finer mesh, with the empty bands raised by HSE06's shift. Tauc's line is fitted where α is 30,000 to 200,000 per cm, and no gap is given where it ends well below the cells' lowest transitions. The index is at 633 nm, from ε∞ in a finite field, with that spectrum's dispersion.", "check_against_measurements": {"summary": "Against measurements on dense films and bulk glasses of oxides and oxynitrides, this method's mean error, and its root-mean-square error in a change, were: density 1% low and 5% (45 cases); Young's modulus 18% low and 21% (29 cases); index 1% high and 3% (34 cases); dielectric constant κ 3% low and 37% (76 cases); Tauc gap 13% low and 23% (31 cases, and 1 with no value). Over amorphous materials of all sorts, they were 1% high and 2% for 50 bond lengths, and 1% high and 13% for 53 coordination numbers. No formation energy or thermal conductivity was compared.", "properties": {"density": {"bar": "met", "least_change_taken_as_resolved": "12%"}, "Young's modulus": {"bar": "missed, with an error in a change of 21% (23% among films), against a bar of 11% and 64% for predicting no change", "least_change_taken_as_resolved": "26%"}, "refractive index": {"bar": "missed, with an error in a change of 4.1% among films, against a bar of 3.5% and 19% for predicting no change", "least_change_taken_as_resolved": "7%"}, "dielectric constant κ": {"bar": "missed, with an error in a change of 37% (45% among films), against a bar of 15% and 90% for predicting no change", "least_change_taken_as_resolved": "45%"}, "Tauc gap": {"bar": "missed, with an error in a change of 23%, against a bar of 9% and 39% for predicting no change", "least_change_taken_as_resolved": "26%"}, "mean bond length": {"bar": "missed, with an error in a change of 2.7% among films, against a bar of 2% and 22% for predicting no change", "least_change_taken_as_resolved": "4%"}, "mean coordination number": {"bar": "missed, with an error in a change of 13% (15% among films), against a bar of 10% and 69% for predicting no change", "least_change_taken_as_resolved": "17%"}}}, "atoms_in_the_cell": {"N": 20, "O": 36, "Si": 26, "Sr": 14}, "density_g_per_cm3": 3.504, "youngs_modulus_gpa": 91.276, "mean_coordination": 5.075, "mean_bond_length_angstrom": 2.16, "formation_energy_ev_per_atom": -2.418, "static_dielectric_constant": 9.108, "refractive_index": 1.769, "tauc_gap_ev": 5.168, "bulk_modulus_gpa": 67.86, "shear_modulus_gpa": 35.771, "electronic_dielectric_constant": 3.059, "hse06_gap_between_levels_at_gamma_ev": 4.244, "failures": [], "structure_from_the_learned_potential": {"cubic_cell_side_angstrom": 11.035, "positions_angstrom": {"N": [[0.908, 1.194, 4.67], [9.818, 2.995, 4.253], [5.356, 9.307, 9.616], [1.369, 9.811, 4.248], [5.794, 2.71, 1.112], [1.196, 5.141, 0.256], [1.492, 10.893, 7.078], [10.874, 0.197, 2.017], [6.445, 2.157, 9.46], [10.494, 9.442, 8.891], [1.796, 8.58, 8.564], [1.127, 4.602, 3.864], [3.702, 0.392, 5.103], [7.97, 6.711, 3.188], [4.337, 1.37, 7.512], [6.74, 1.533, 6.667], [9.476, 5.794, 0.267], [0.251, 3.4, 6.32], [0.417, 7.57, 10.907], [2.603, 0.607, 2.514]], "O": [[1.371, 7.147, 4.959], [5.933, 4.67, 2.947], [3.39, 6.275, 3.517], [7.741, 10.033, 2.954], [4.46, 2.414, 3.468], [9.908, 0.321, 10.582], [6.461, 0.292, 0.254], [7.681, 4.526, 9.577], [8.407, 10.981, 8.235], [9.937, 5.704, 5.14], [1.146, 6.97, 2.402], [3.074, 7.359, 0.682], [0.914, 1.875, 0.017], [8.766, 2.587, 8.265], [7.551, 4.396, 5.2], [5.755, 6.408, 7.267], [3.752, 5.501, 8.863], [10.052, 8.146, 4.064], [8.373, 4.192, 2.56], [8.931, 2.694, 10.93], [7.101, 2.319, 3.566], [7.552, 6.978, 9.558], [5.242, 10.945, 2.798], [6.191, 8.953, 1.161], [5.882, 10.079, 6.212], [6.905, 5.78, 0.791], [10.857, 5.465, 8.87], [4.045, 1.41, 10.563], [8.1, 9.559, 10.427], [9.497, 1.081, 6.199], [5.492, 8.513, 3.632], [8.132, 7.517, 5.808], [10.971, 8.746, 6.36], [3.648, 5.161, 6.283], [1.243, 10.196, 10.809], [5.571, 3.877, 7.602]], "Si": [[1.965, 0.002, 5.495], [8.183, 3.476, 4.089], [6.209, 9.577, 2.705], [3.988, 0.761, 3.425], [8.0, 5.825, 10.552], [5.132, 0.454, 6.324], [5.823, 3.012, 2.7], [1.826, 6.119, 3.69], [0.45, 8.492, 4.835], [1.075, 0.249, 3.162], [10.662, 2.034, 5.447], [1.635, 6.697, 0.815], [6.408, 9.773, 10.753], [0.321, 0.416, 0.402], [5.7, 2.28, 7.895], [10.909, 5.936, 10.43], [0.785, 8.856, 9.892], [9.226, 10.336, 9.517], [0.698, 9.515, 7.618], [7.319, 5.441, 2.34], [8.274, 1.321, 7.31], [8.934, 6.906, 4.538], [5.586, 1.656, 10.884], [7.928, 2.935, 9.733], [10.864, 4.343, 4.907], [4.654, 5.245, 7.563]], "Sr": [[6.772, 8.519, 7.877], [8.207, 9.931, 5.248], [3.348, 10.687, 9.098], [10.562, 3.794, 1.592], [1.766, 6.313, 7.535], [8.1, 5.364, 7.293], [2.848, 3.111, 5.418], [9.328, 8.2, 1.526], [8.327, 1.056, 1.669], [5.483, 6.399, 4.752], [2.943, 2.892, 0.968], [4.971, 6.928, 10.411], [0.154, 2.998, 8.942], [3.274, 8.712, 2.649]]}}, "structure_relaxed_by_dft": {"cubic_cell_side_angstrom": 11.006, "positions_angstrom": {"N": [[0.907, 1.192, 4.645], [9.789, 2.987, 4.244], [5.335, 9.277, 9.601], [1.365, 9.777, 4.225], [5.834, 2.721, 1.097], [1.194, 5.125, 0.248], [1.482, 10.867, 7.055], [10.82, 0.199, 2.014], [6.431, 2.132, 9.431], [10.466, 9.414, 8.859], [1.796, 8.547, 8.545], [1.133, 4.587, 3.843], [3.69, 0.398, 5.079], [7.952, 6.708, 3.174], [4.303, 1.356, 7.495], [6.702, 1.516, 6.638], [9.441, 5.754, 0.297], [0.266, 3.39, 6.302], [0.392, 7.547, 10.883], [2.586, 0.597, 2.484]], "O": [[1.384, 7.114, 4.952], [5.915, 4.663, 2.948], [3.406, 6.265, 3.487], [7.743, 10.021, 2.941], [4.432, 2.409, 3.42], [9.886, 0.336, 10.535], [6.454, 0.286, 0.273], [7.634, 4.526, 9.561], [8.374, 10.959, 8.208], [9.921, 5.693, 5.134], [1.151, 6.965, 2.397], [3.059, 7.36, 0.657], [0.919, 1.873, 0.026], [8.728, 2.601, 8.227], [7.53, 4.41, 5.206], [5.741, 6.391, 7.28], [3.725, 5.461, 8.85], [10.03, 8.125, 4.046], [8.344, 4.178, 2.556], [8.918, 2.695, 10.894], [7.069, 2.312, 3.584], [7.571, 6.985, 9.536], [5.23, 10.912, 2.778], [6.204, 8.91, 1.168], [5.857, 10.041, 6.18], [6.867, 5.788, 0.793], [10.78, 5.445, 8.849], [4.039, 1.403, 10.556], [8.088, 9.538, 10.409], [9.469, 1.076, 6.177], [5.492, 8.5, 3.642], [8.119, 7.497, 5.803], [10.952, 8.7, 6.344], [3.638, 5.153, 6.262], [1.236, 10.162, 10.794], [5.555, 3.857, 7.579]], "Si": [[1.958, 11.004, 5.473], [8.154, 3.476, 4.096], [6.21, 9.553, 2.7], [3.969, 0.754, 3.398], [7.975, 5.817, 10.538], [5.101, 0.445, 6.298], [5.81, 3.011, 2.69], [1.84, 6.101, 3.674], [0.461, 8.459, 4.814], [1.063, 0.239, 3.144], [10.641, 2.026, 5.43], [1.626, 6.683, 0.805], [6.399, 9.739, 10.732], [0.316, 0.415, 0.404], [5.67, 2.262, 7.875], [10.86, 5.911, 10.413], [0.78, 8.823, 9.869], [9.203, 10.309, 9.481], [0.7, 9.483, 7.596], [7.298, 5.434, 2.334], [8.24, 1.327, 7.281], [8.915, 6.89, 4.525], [5.585, 1.649, 10.863], [7.9, 2.937, 9.704], [10.845, 4.332, 4.892], [4.641, 5.222, 7.549]], "Sr": [[6.742, 8.502, 7.849], [8.191, 9.91, 5.235], [3.344, 10.64, 9.101], [10.545, 3.773, 1.606], [1.736, 6.275, 7.521], [8.142, 5.38, 7.301], [2.847, 3.097, 5.409], [9.29, 8.194, 1.526], [8.308, 1.085, 1.673], [5.479, 6.383, 4.764], [2.931, 2.893, 0.966], [4.953, 6.904, 10.367], [0.154, 2.983, 8.924], [3.285, 8.696, 2.623]]}}, "run_times": ["melt and quench on the learned potential PET-MAD-S 1.6 (with VASP's single points, to correct its pressure), 6 runs (96 to 103 atoms): 5,658 to 7,121 s each on 4 vCPUs (AMD EPYC).", "r²SCAN+rVV10 relaxation in VASP, 6 runs (96 to 103 atoms): 262 to 3,908 s each on 16 vCPUs (AMD EPYC, Intel Xeon).", "r²SCAN response to a field in VASP, 4 runs (96 to 103 atoms): 824 to 1,722 s each on 16 vCPUs (AMD EPYC, Intel Xeon).", "r²SCAN+rVV10 force constants in VASP, 4 runs (96 to 103 atoms): 535 to 687 s each on 16 vCPUs (AMD EPYC).", "r²SCAN+rVV10 elastic constants in VASP, 6 runs (96 to 103 atoms): 642 to 1,320 s each on 16 vCPUs (AMD EPYC, Intel Xeon).", "HSE06 levels in VASP, 4 runs (96 to 103 atoms): 128 to 265 s each on 16 vCPUs (AMD EPYC, Intel Xeon).", "r²SCAN optical spectrum in VASP, 4 runs (96 to 103 atoms): 468 to 944 s each on 16 vCPUs (AMD EPYC)."]}